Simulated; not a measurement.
{"title": "Diffusion of Sb through V₂N, by V vacancies", "series": ["Guests in V₂N, on the V site", "Sb in conducting nitrides, on a metal's site"], "method": "Plane-wave PAW DFT in our DFT code, in a neutral periodic cell of the ideal crystal, of fixed size, at 0 K, with no zero-point energy or spin–orbit coupling. The learned potential PET-MAD-S 1.6 proposed starting structures, and gives none of the values. r²SCAN relaxed them with quicker settings: a 2×2×2 k-mesh, a smearing of 0.2 eV, coarser grids, larger cores for a host's late metals, and plane waves that fade out around 390 eV. r²SCAN's energies are single points at those structures, on a 6×6×6 mesh (interpolated from a coarser one) with that cutoff at 510 eV and a search for lower electronic and magnetic states, and are extrapolated from a smearing of 0.1 eV to none. PBEsol, RPBE and optB86b-vdW gave single points on the coarse mesh, with spin only where r²SCAN has moments and with those structures stretched to each one's own lattice, and take r²SCAN's correction for the mesh.", "search": "The potential found 31 forms and tried 114 paths between them. r²SCAN then made 23 relaxations, screened the saddles that could matter by single points, and made 27 climbing-image elastic bands, from bent starts. No saddle's vibrations were calculated. The search allows one vacancy, within 5.0 Å of the guest, and at most one host atom on a wrong site, so it leaves out clusters of vacancies. This is diffusion through the perfect lattice, while in a real film grain boundaries are often much faster.", "definitions": "The migration barrier is the highest saddle of the lowest path found on which the guest can travel without end, over the defect's lowest form. The pair has to travel as a whole, so the vacancy must also get round the guest, or leave it and come back. A binding energy is positive where the two attract. The activation energies are the highest saddle over the lone guest on its site, with and without the cost of making the vacancy, and hold at low temperature while few guests are paired. But where a vacancy costs less than the binding energy, most guests on these sites are paired in equilibrium, so the one with equilibrium vacancies counts from the pair, and equals the migration barrier. Clusters aren't allowed for. A guest that prefers another sort of site has to pay that difference too. A removed host atom goes to a reservoir at either of two limits. Each is where the host meets that pure element (body-centred cubic V; N₂ gas) or, if that comes first, where the other element's vacancies cost nothing. Each method has its own limits, which are named as in r²SCAN. These are outer bounds, which ignore antisites, the host's other compounds and any that the guest would form. A relaxation volume is by how much the defect would swell the crystal at a fixed shape (which the bulk modulus also assumes), and directions are on the conventional cell's three axes.", "known_errors": "Against measurements, the main method's activation energies with equilibrium vacancies, taken at a pure element's chemical potential or midway between the two and not at these records' narrower limits, were 51% off on average (2.25 eV, and at worst 101% too high, for Mo in MoSi₂) for 10 cases in TiC, ZrC, NbC, NiAl, MoSi₂, TiSi₂, CoSi₂ and TiN, and 9 were too high. That misses our mark for the values. The other functionals erred alike. The cell's size and the search's limits explain a part. The rest, which wasn't tested, is probably that real samples are off stoichiometry, and diffuse by clusters of defects or along boundaries. So diffusion in a real film may be many decades faster. The barrier wasn't checked apart from the other terms. In tests, a final mesh 1.6 times as dense moved 9 barriers by 0.01 eV on average (0.4% of their size, and 0.03 eV at most), and 21 vacancies' formation energies by 0.03 eV on average (1.4% of their size, and 0.13 eV at most). Cells of twice the size moved 14 barriers by 0.09 eV on average (3.0% of their size, and 0.39 eV at most), and 12 vacancies' formation energies by 0.07 eV on average (2.3% of their size, and 0.29 eV at most). VASP in our DFT code's place moved 7 barriers by 0.01 eV on average (0.3% of their size, and 0.02 eV at most), and 4 vacancies' formation energies by 0.01 eV on average (0.3% of their size, and 0.02 eV at most). The search can miss a lower path or form. Of 53 routes that a test searched again, twice as hard and with other potentials, 4 ended with a saddle or a resting form over 0.1 eV lower, and 2 with one that much higher, by up to 23% of the barrier. Binding energies are less sure in proportion. The denser mesh moved 7 of them by 0.03 eV on average (9% of their size, and 0.06 eV at most), and the larger cells moved 10 by 0.04 eV (10%, and 0.14 eV at most).", "doubts": ["Some of these results are doubtful; see the notes after them."], "host": {"name": "V₂N", "structure": "ε-Fe₂N type, a hexagonal metal with half its octahedral holes filled", "space_group": "P-31m (162)", "r²SCAN lattice constants, Å": [4.876, 4.876, 4.515], "r²SCAN bulk modulus, GPa": 287, "supercell": "108 sites, at least 10.75 Å from their images", "formation energy, eV per atom": {"r²SCAN": -1.1, "PBEsol": -1.12, "RPBE": -0.85, "optB86b-vdW": -1.1}, "r²SCAN mean Bader charges, e": {"V": 0.89, "N": -1.79}, "r²SCAN chemical potentials, in eV from the pure elements'": {"V-rich": {"V": 0.0, "N": -3.29}, "N-rich": {"V": -1.64, "N": 0.0}}}, "values": {"migration barrier, eV": {"r²SCAN": 4.22, "PBEsol": 4.27, "RPBE": 3.98, "optB86b-vdW": 4.19}, "vacancy's formation energy, eV": {"against pure V": {"r²SCAN": 2.77, "PBEsol": 3.0, "RPBE": 2.48, "optB86b-vdW": 2.88}, "V-rich": {"r²SCAN": 2.77, "PBEsol": 3.0, "RPBE": 2.48, "optB86b-vdW": 2.88}, "N-rich": {"r²SCAN": 1.13, "PBEsol": 1.31, "RPBE": 1.21, "optB86b-vdW": 1.23}}, "activation energy with equilibrium vacancies, eV": {"V-rich": {"r²SCAN": 4.74, "PBEsol": 5.14, "RPBE": 4.42, "optB86b-vdW": 4.86}, "N-rich": {"r²SCAN": 4.22, "PBEsol": 4.27, "RPBE": 3.98, "optB86b-vdW": 4.19}}, "binding energy of the lowest pair, eV": {"r²SCAN": 2.25, "PBEsol": 2.13, "RPBE": 2.04, "optB86b-vdW": 2.21}, "activation energy at a fixed concentration of vacancies, eV": {"r²SCAN": 1.97, "PBEsol": 2.14, "RPBE": 1.94, "optB86b-vdW": 1.98}, "r²SCAN binding energy of a pair 4.88 Å apart, partly with the quicker settings, eV": 0.08, "the path's highest hop that moves the guest": {"in which": "an atom of V moves 2.73 Å and the guest moves 1.36 Å", "its top over the lowest pair, eV": {"r²SCAN": 4.2, "PBEsol": 4.27, "RPBE": 3.98, "optB86b-vdW": 4.19}}, "directions": "That barrier is for travel along [0 0 1] or any equivalent. A vacancy that goes further than 5.0 Å from the guest wasn't tried, and might open more directions at that barrier.", "migration barrier in all three dimensions (an upper bound), eV": {"r²SCAN": 4.34, "PBEsol": 4.33, "RPBE": 4.07, "optB86b-vdW": 4.29}, "agreement": "r²SCAN, PBEsol, RPBE and optB86b-vdW put the migration barrier from 3.98 to 4.27 eV, a spread of 7% of r²SCAN's value."}, "rates": {"about": "Each is log₁₀ of a rate in s⁻¹, as ν exp(−E/kT) with that functional's energy. ν is 5.4 THz, the frequency in a sine-shaped well of the limiting hop's r²SCAN height, length and mass. That leaves out the entropy and the number of equivalent hops, which can add two or more decades, and an error of 0.1 eV is 0.75 decades at 400 °C.", "one pair's passages over the highest saddle": {"100 °C": {"r²SCAN": -44.3, "PBEsol": -44.9, "RPBE": -41.0, "optB86b-vdW": -43.9}, "400 °C": {"r²SCAN": -18.9, "PBEsol": -19.2, "RPBE": -17.1, "optB86b-vdW": -18.6}, "800 °C": {"r²SCAN": -7.1, "PBEsol": -7.3, "RPBE": -6.0, "optB86b-vdW": -6.9}}}, "the lowest form, in r²SCAN": {"form": "The guest lies off the sites, 1.08 Å from the nearest. Empty or shared sites: N (1.1 Å from the guest), V (1.4 Å from the guest), V (1.4 Å from the guest). An atom of N (3.5 Å from the guest) lies off the sites, 1.93 Å from an atom of V.", "guest's nearest atoms' distances, Å": {"V": [2.48, 2.49, 2.7, 2.71, 2.87, 2.88], "N": [2.9, 2.9]}, "guest's Bader charge, e": -0.7, "guest's Bader volume, Å³": 24.8, "guest's moment, μB": 0.0, "relaxation volume, Å³": 7.2, "atoms around the guest (x y z from it, Å)": "V -1.86 1.16 -1.14; V 1.82 1.17 1.24; V 1.65 -1.77 1.21; V -1.66 -1.76 -1.22; V -0.81 2.53 1.07; V 0.84 2.52 -1.12; N -0.01 -1.76 -2.31; N 0.01 -1.77 2.31; N -2.45 -0.34 2.27; N -2.45 -0.31 -2.29; N 2.45 -0.33 2.31; N 2.48 -0.32 -2.29; V -0.77 -3.11 1.11; V 0.78 -3.12 -1.13"}, "the highest saddle, in r²SCAN": {"on a hop in which": "an atom of V moves 2.76 Å", "that atom's nearest atoms' distances, Å": {"N": [1.93, 2.06, 2.06], "V": [2.29, 2.48]}, "guest's nearest atoms' distances, Å": {"N": [2.24, 2.28, 2.36], "V": [2.73, 2.74, 2.77, 2.81, 2.82, 2.82, 2.85, 2.85, 2.85, 2.9]}, "guest's Bader charge, e": -0.04, "guest's Bader volume, Å³": 19.3, "guest's moment, μB": 0.0, "relaxation volume, Å³": 8.7, "atoms around the guest (x y z from it, Å)": "N -0.99 1.53 1.31; N -0.95 -1.63 -1.29; N 1.85 0.12 -1.46; V 0.76 -1.45 2.18; V 2.36 1.38 0.02; V 0.75 1.38 2.28; V 2.41 -1.43 -0.10; V -1.72 -0.06 2.23; V -0.07 2.82 0.09; V -2.51 1.34 0.03; V -1.66 -0.12 -2.32; V 0.81 -1.47 -2.31; V -0.07 -2.90 -0.06; V -2.51 -1.51 -0.03; N 1.52 2.82 -1.03; N 1.58 -2.86 1.07; N -3.29 -0.07 -1.15"}, "path": {"about": "Energies here are r²SCAN's with the quicker settings, over form A, which is the lowest with the final ones. These hops can be repeated without end, and each round advances the guest by 4.51 Å along [0 0 1] on average.", "forms": {"A": {"energy, eV": 0.0, "form": "The guest lies off the sites, 1.08 Å from the nearest. Empty or shared sites: N (1.1 Å from the guest), V (1.4 Å from the guest), V (1.4 Å from the guest). An atom of N (3.5 Å from the guest) lies off the sites, 1.93 Å from an atom of V."}, "B": {"energy, eV": 0.4, "form": "The guest lies off the sites, 1.06 Å from the nearest. Empty or shared sites: N (1.1 Å from the guest), V (1.1 Å from the guest), V (1.8 Å from the guest). An atom of N (2.9 Å from the guest) lies off the sites, 1.92 Å from an atom of V."}, "C": {"energy, eV": 1.85, "form": "The guest lies off the sites, 0.96 Å from the nearest. Empty or shared sites: V (1.0 Å from the guest), N (1.3 Å from the guest), V (1.8 Å from the guest). An atom of N (2.2 Å from the guest) lies off the sites, 1.82 Å from an atom of V."}, "D": {"energy, eV": 1.36, "form": "The guest lies off the sites, 1.43 Å from the nearest. Empty sites: V (1.4 Å from the guest), V (1.4 Å from the guest)."}, "E": {"energy, eV": 2.2, "form": "The guest is on a site of V, 0.12 Å from its centre. Empty site: V (4.8 Å from the guest)."}, "F": {"energy, eV": 1.72, "form": "The guest is on a site of V, 0.29 Å from its centre. Empty site: V (2.5 Å from the guest)."}, "G": {"energy, eV": 2.22, "form": "The guest is on a site of V, 0.11 Å from its centre. Empty site: V (4.9 Å from the guest)."}, "H": {"energy, eV": 1.94, "form": "The guest is on a site of V, 0.12 Å from its centre. Empty site: V (2.8 Å from the guest)."}}, "hops": [{"from": "A", "to": "B", "in which": "an atom of N moves 2.84 Å", "top, eV": 2.58}, {"from": "B", "to": "C", "in which": "an atom of N moves 1.88 Å", "top, eV": 2.53}, {"from": "C", "to": "D", "in which": "an atom of N moves 1.55 Å", "top, eV": 2.13}, {"from": "D", "to": "E", "in which": "an atom of V moves 2.73 Å and the guest moves 1.36 Å", "top, eV": 4.28}, {"from": "E", "to": "F", "in which": "an atom of V moves 2.62 Å", "top, eV": 3.96}, {"from": "F", "to": "G", "in which": "an atom of V moves 2.79 Å", "top, eV": 4.23}, {"from": "G", "to": "H", "in which": "an atom of V moves 2.76 Å", "top, eV": 4.27}, {"from": "H", "to": "H", "in which": "the guest moves 2.74 Å", "top, eV": 3.16}, {"from": "H", "to": "G", "in which": "an atom of V moves 2.76 Å", "top, eV": 4.27}, {"from": "G", "to": "F", "in which": "an atom of V moves 2.79 Å", "top, eV": 4.23}, {"from": "F", "to": "E", "in which": "an atom of V moves 2.62 Å", "top, eV": 3.96}, {"from": "E", "to": "D", "in which": "an atom of V moves 2.73 Å and the guest moves 1.36 Å", "top, eV": 4.28}, {"from": "D", "to": "C", "in which": "an atom of N moves 1.55 Å", "top, eV": 2.13}, {"from": "C", "to": "B", "in which": "an atom of N moves 1.88 Å", "top, eV": 2.53}, {"from": "B", "to": "A", "in which": "an atom of N moves 2.84 Å", "top, eV": 2.58}]}, "notes_on_the_results": {"doubts": ["The host's atoms are arranged otherwise in the lowest pair than round the lone vacancy. The other methods take r²SCAN's choice for each, which may itself make their binding energies differ."]}, "run_times": ["r²SCAN relaxation of the perfect supercell, in our DFT code (108 atoms): 55 s on 16 vCPUs (AMD EPYC).", "r²SCAN single points at the full cutoff, on the fine mesh with a search for lower electronic states, and on the coarse mesh, in our DFT code, 2 runs (107 to 108 atoms): 657 to 684 s each on 16 vCPUs (AMD EPYC).", "single points in PBEsol, RPBE, optB86b-vdW, in our DFT code, 2 runs (107 to 108 atoms): 103 to 105 s each on 8 vCPUs (AMD EPYC).", "relaxations of a reference crystal or molecule in each functional, in our DFT code, 8 runs (1 to 9 atoms): 8 to 54 s each on 8 vCPUs (AMD EPYC).", "a search for forms and paths with the learned potential PET-MAD-S 1.6, which only proposes structures (107 atoms): 1,319 s on 8 vCPUs (AMD EPYC).", "a stretch of the search for the lowest path, which is many r²SCAN relaxations and elastic bands, in our DFT code (107 atoms): 516 s on one H100.", "r²SCAN single points at the full cutoff, on the fine mesh with a search for lower electronic states, and on the coarse mesh, in our DFT code, 8 runs (107 to 108 atoms): 39 to 57 s each on one H100.", "single points in PBEsol, RPBE, optB86b-vdW, in our DFT code, 2 runs (107 to 108 atoms): 10 to 128 s each on one H100.", "a search for single sites' forms with the learned potential PET-MAD-S 1.6, which only proposes structures, 2 runs (107 to 108 atoms): 80 to 533 s each on 4 vCPUs (AMD EPYC).", "r²SCAN relaxations of one site, in our DFT code, 2 runs (107 to 108 atoms): 73 to 436 s each on 8 vCPUs (AMD EPYC, AMD EPYC 9755)."]}